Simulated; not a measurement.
{"formula": "BaGeO3", "space_group": "C2/c", "property": "point defect", "of": {"defect": "C on O's site", "site": ["O", "8f", 0.1093, 0.3078, 0.7484]}, "method": {"name": "HSE06 supercell at one k-point, with the atoms held where r²SCAN left them after a search in PBEsol, and corrected for its size", "program": "VASP 6.6.1, with our DFT code for the band gap and the permittivities, and pydefect 0.10.1 for the correction"}, "notes": ["The remaining notes are on the crystal's structure and ground state.", "The gap in r²SCAN is typically 20 to 30% too narrow, by our tests."], "caution": "Some of these results are doubtful; see the notes after them.", "structure": {"cell": {"a": 13.221, "b": 7.651, "c": 11.681, "beta": 111.69}, "sites": [["Ba", "4c", 0.25, 0.25, 0], ["Ba", "8f", 0.0869, 0.2404, 0.4993], ["Ge", "4e", 0, 0.8319, 0.25], ["Ge", "8f", 0.1243, 0.4577, 0.2468], ["O", "4e", 0, 0.3635, 0.25], ["O", "8f", 0.0479, 0.069, 0.8919], ["O", "8f", 0.1093, 0.3078, 0.7484], ["O", "8f", 0.1253, 0.409, 0.1037], ["O", "8f", 0.2212, 0.4085, 0.3885]], "relaxed_in": "r²SCAN", "starting_structure": "a calculated one from the Alexandria database"}, "values": {"host_band_gap_eV": 5.42, "stable_charges": null, "transition_levels": [{"charges": "+4/+3", "above_valence_band_eV": 0.86, "below_conduction_band_eV": 4.55}, {"charges": "+3/+1", "above_valence_band_eV": null, "below_conduction_band_eV": null}, {"charges": "+1/0", "above_valence_band_eV": null, "below_conduction_band_eV": null}, {"charges": "0/-1", "above_valence_band_eV": null, "below_conduction_band_eV": null}, {"charges": "-1/-2", "above_valence_band_eV": 4.62, "below_conduction_band_eV": 0.8}]}, "ground_state": {"method": "r²SCAN", "program": "our DFT code", "energy_above_hull_meV_per_atom": 0, "magnetic_order": "none"}, "notes_on_the_results": {"notes": ["Charges from +4 to −2 were calculated, in a supercell of 90 atoms whose images lie 11.7 Å apart. There, at one mean-value k-point, away from Γ, VASP relaxed 28 defect structures with PBEsol, and then, with r²SCAN, the best at each charge that the defect held. A relaxation stops, often at its first step in the second functional, once it is predicted to gain under 4 meV more in the first or 8 meV in the second, and that gain is counted. One that runs out of steps may have up to 50 meV left. The size correction (after Kumagai and Oba) uses a static permittivity of 7.2 to 8.8 by axis. Of three sites it is on the one that is lowest at a charge of −2, by 1.63 and 1.66 eV in PBEsol. Its other charges were started only there, and on another site its levels may differ. Of the five sites that O has, only three were calculated.", "VASP then ran HSE06 on eight of the defect's structures and on the perfect cell, with the atoms held. Those are the states that were stable in r²SCAN or might become so, and the hybrid hasn't tested any other charge. The valence-band top is the perfect cell's highest level, moved by r²SCAN's step from its k-point to the true top, and the gap of 5.4 eV is HSE06's by our DFT code.", "The study in r²SCAN has these doubts. The closed shell at a charge of +2 came out unstable beside a stable open one, from whose structure it wasn't started. So a lower form or spin of it may have been missed, and its energy and levels aren't settled. The closed shell at a charge of 0 came out unstable beside a stable open one, from whose structure it wasn't started. So a lower form or spin of it may have been missed, and its energy and levels aren't settled. That charge may be the lowest in mid-gap, so the energy there isn't settled. The hybrid ran only on its structures, so a level beside a charge of +2 and 0 isn't settled here either.", "As the Fermi level rises through the gap, the defect's charge seems to go from +4 to +3, then +1, then 0, then −1, then −2. (+4/+3) lies 0.86 eV above the valence-band top and 4.55 eV below the conduction-band bottom. (+3/+1) isn't settled, and came out 2.27 eV above the valence-band top and 3.15 eV below the conduction-band bottom. It takes more than one electron at once (negative U), and there the charge +2 lies 0.80 eV higher. (+1/0) isn't settled, and came out 3.00 eV above the valence-band top and 2.41 eV below the conduction-band bottom. (0/−1) isn't settled, and came out 3.02 eV above the valence-band top and 2.40 eV below the conduction-band bottom. (−1/−2) lies 4.62 eV above the valence-band top and 0.80 eV below the conduction-band bottom.", "Counting from the valence-band top, the study from r²SCAN's energies, in the same gap, has (+4/+3) at 0.72 eV; (+3/+1) at 2.17 eV; (+1/−1) at 2.90 eV; (−1/−2) at 4.67 eV. Not all of that study's levels are settled.", "At a charge of −2, it has 2 Ge at 1.83 Å and 1 Ba at 2.73 Å, where O had 2 Ge at 1.80 Å and 1 Ba at 2.87 Å, and lies 0.3 Å off the site. At a charge of −1, with one unpaired electron and 69% of the atoms' spin on one C, it has 2 Ge at 1.88 Å and 2 Ba at 2.78 Å, where O had 2 Ge at 1.80 Å and 2 Ba at 2.87 Å, and lies 0.3 Å off the site. At a charge of 0, it has 1 O at 1.26 Å and 2 Ge at 1.97 Å, where O had 2 Ge at 1.80 Å, and one O atom has moved 2.3 Å towards the defect's site. At a charge of +1, with one unpaired electron and 65% of the atoms' spin on one C, it has 1 O at 1.41 Å, where O had 2 Ge at 1.80 Å (of which 2 Ge are now 2.01 Å away), and lies 0.7 Å off the site, and one O atom has moved 1.6 Å towards the defect's site. At a charge of +3, with one unpaired electron and 58% of the atoms' spin on one Ge and one O, it has 2 O at 1.25 to 1.31 Å, where O had 2 Ge at 1.80 Å (of which 2 Ge are now 2.11 to 3.77 Å away), and lies 2.0 Å off the site, and 2 O atoms have moved 1.7 to 1.8 Å off their sites.", "At a charge of 0, HSE06 leaves a force of 1.6 eV/Å, net of any in the perfect cell, on an atom, so that state might gain up to some tenths of an eV by relaxing.", "Not every starting structure settled in the search for a distortion that traps an electron at a charge of +4, so a lower state at a charge of +3 may have been missed.", "No charge more positive than +4 was calculated, though it may reach one, so a level may be missing. At a charge of +3 it has moved so far that it is really an interstitial beside a vacancy. Only the nearest neighbours are listed, so longer bonds may be left out.", "In the study in r²SCAN, the last hole at a charge of +4 is bound hardly more deeply, if at all, than one that traps itself in the perfect crystal, which gains 0.85 eV with its self-interaction avoided. So it may belong or pass to the host, and that charge may not be stable. HSE06 often makes so wide a gap too narrow, by a few tenths of an eV or, in the widest, by over 2 eV, so levels may lie further from one edge or both than is given, and one just inside the true gap may be missed."], "on_the_method": {"known_error": "Only two deep acceptors' levels were checked, which were 0.06 and 0.13 eV deeper than measured."}}, "run_times": {"this_property": ["Our DFT code, r²SCAN single point (30 atoms, 18 k-points): 13 s on 4 vCPUs (AMD EPYC).", "Our DFT code, HSE06 single point with band energies (30 atoms, 15 k-points, bands at 1 k-point): 3.1 min on 16 vCPUs (AMD EPYC).", "Our DFT code, r²SCAN single point with band energies (30 atoms, 42 k-points, bands at 4 k-points): 9 s on 16 vCPUs (AMD EPYC).", "Our DFT code, r²SCAN DFPT Γ-point phonons, permittivity and Born charges with their ground state (30 atoms, 18 k-points, further k-points of its own for the field's response): 1.8 min on 16 vCPUs (AMD EPYC).", "pydefect, finite-size charge corrections, 42 runs: 2 to 5 s each on 4 vCPUs, summing to 1.7 min.", "Its runs, timed or not, include those on the perfect crystal, and the semilocal search for the defect's structures."]}}